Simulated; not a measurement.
{"formula": "MgV3O7", "space_group": "Pnma", "property": "effective masses", "method": {"name": "r²SCAN+U without spin–orbit coupling or phonons, as the bare bands' conductivity masses, averaged over each edge's carriers at 300 K", "program": "The DFT code and BoltzTraP2 26.3.1"}, "notes": ["A carrier's mass is the harmonic mean over directions.", "The distance to the next band is the least at one k-point, among the states within 0.1 eV of the edge.", "The moments are held in their order, which a real crystal may have lost at 300 K. Another order, even of nearly the same energy, can halve or double a heavy mass.", "Values are capped at 50 mₑ. A heavier mass is only rough, and the interpolation's noise can make it far too light.", "These masses can depend strongly on the U, and with the same U two codes differed by a quarter in one of our tests. Real carriers in such a crystal may hop as small polarons, which are left out.", "Coordinates of k are in the reciprocal axes of the conventional cell.", "The remaining notes are on the crystal's structure and ground state.", "r²SCAN+U can choose the wrong magnetic order, or give one to a crystal that really has none.", "A U can give moments to a compound with one d electron that really has none, as it does the metal SrVO₃, and VO₂, whose ions really pair."], "caution": "Some of these results are doubtful; see the notes after them.", "structure": {"cell": {"a": 9.985, "b": 10.062, "c": 5.241}, "sites": [["Mg", "4c", 0.0822, 0.25, 0.1583], ["V", "4c", 0.2869, 0.25, 0.7026], ["V", "8d", 0.1813, 0.5265, 0.7124], ["O", "4c", 0.4492, 0.25, 0.68], ["O", "8d", 0.0329, 0.5923, 0.7267], ["O", "8d", 0.2144, 0.121, 0.9522], ["O", "8d", 0.2158, 0.1188, 0.4698]], "relaxed_in": "r²SCAN+U (U = 1 eV on V)", "starting_structure": "a calculated one from the Alexandria database"}, "values": {"electron_mass_mₑ": 22, "electron_masses_by_direction_mₑ": {"along c": 14, "along b": 19, "along a": "over 50"}, "electron_density_of_states_mass_mₑ": 20, "effective_density_of_conduction_states_at_300_K_per_cm3": 2.2e+21, "conduction_bottom_at": "zone-boundary point k = (0.5, 0.5, 0.5)", "distance_to_the_next_conduction_band_of_its_spin_eV": 0.0, "hole_mass_mₑ": "over 50", "hole_masses_by_direction_mₑ": {"along c": 22, "along b": "over 50", "along a": "over 50"}, "hole_density_of_states_mass_mₑ": 24, "effective_density_of_valence_states_at_300_K_per_cm3": 2.9e+21, "valence_top_at": "near k = (0.5, 0.01, 0.24)", "distance_to_the_next_valence_band_of_its_spin_eV": 0.0}, "ground_state": {"method": "r²SCAN+U", "program": "dft", "energy_above_hull_meV_per_atom": 30, "magnetic_order": "antiferromagnetic", "kind_of_order_is_decided_in_this_method": false}, "notes_on_the_results": {"notes": ["The conduction band comes within 0.02 eV of its bottom at a point near k = (0.5, 0.01, 0.24) too.", "Electrons, whose edge lies at the zone-boundary point k = (0.5, 0.5, 0.5): 13.7 mₑ along c, 18.6 along b and 99 along a, with a harmonic mean of 21.9. Their band comes within 0.02 eV of that edge at a point near k = (0.5, 0.01, 0.24), where the gap counts as direct. Their density-of-states mass, with all bands and valleys, is 19.9 mₑ. Two bands of one spin meet at the edge.", "Holes, whose edge lies at a point near k = (0.5, 0.01, 0.24): 21.8 mₑ along c, 93 along b and 2500 along a, with a harmonic mean of 53. Their density-of-states mass, with all bands and valleys, is 24.0 mₑ. At the edge's own wavevector, the next band of its spin lies 0.05 eV lower. Among the states within 0.1 eV of the edge, that vertical distance falls to zero.", "HSE06 puts the conduction bottom near k = (0, 0, 0.25), so the electrons' masses may differ from these.", "HSE06 puts the valence top near k = (0, 0, 0.25), so the holes' masses may differ from these.", "The gap of these bands, 2.23 eV, is well under HSE06's, 3.83, but HSE06 can overstate the gaps of such compounds, so either may be the nearer.", "The remaining notes are on the crystal's structure and ground state.", "The magnetic order is undecided, since the lowest states are too close to rank with confidence."], "on_the_method": {"known_error": "We have no test on magnets or on bands as narrow as its electrons' and holes', whose masses depend strongly on the functional and the U, and whose real carriers often hop as small polarons."}}, "run_times": {"this_property": ["r²SCAN+U single point with band energies, 8 runs (44 atoms, 72 k-points, spin-polarised): from 73 s (bands at 2 k-points) to 5.6 min (bands at 212 k-points) on 16 vCPUs (AMD EPYC), summing to 30 min.", "BoltzTraP2, band interpolation and Boltzmann transport (44 atoms, 30 bands, 320 irreducible k-points): 10 s on 4 vCPUs (AMD EPYC).", "Together these used 8.0 vCPU-hours."]}}